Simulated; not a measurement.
{"formula": "CsSnSe3", "space_group": "P-1", "property": "Seebeck coefficient against doping and temperature", "of": {"carriers": "holes"}, "method": {"name": "Boltzmann equation at a constant relaxation time, on r²SCAN's bands with spin–orbit coupling and without rVV10", "program": "The DFT code and BoltzTraP2 26.3.1", "known_error": "In our only tests with gaps over 1 eV in r²SCAN, on three oxides and TiCoSb, whose gaps reach 2.2 eV, it fell short of all 14 measured coefficients, typically by a third."}, "notes": ["BoltzTraP2 interpolated the bands from 433 k-points that symmetry leaves distinct, and misses further points near the edges by about 1 meV.", "Each mass is that of one parabolic band with as many holes and the same conductivity or Seebeck coefficient.", "The values without an axis are for grains of all orientations side by side. In so low a symmetry the axes are the conductivity's principal ones, which are found anew at each doping and temperature.", "While one sign of carrier conducts, the coefficient depends on how the relaxation time changes with energy, and not on its length. The second set of values has scattering in proportion to the density of states, which in doped crystals missed measurements by more, nearly always falling short, and sometimes had the wrong sign.", "The highest power factor is sought among the dopings of 10¹⁷ to 10²¹ per cm³ that give the coefficient the carriers' own sign, and leave the Fermi level within 0.5 eV of the gap.", "Doping only moves the Fermi level in the static crystal's bands, which is crude at 10²¹ per cm³. Phonon drag and polarons are left out, and whether the crystal can be so doped or so heated isn't calculated.", "The remaining notes are on the crystal's structure and ground state.", "The gap in r²SCAN+rVV10 is typically 20 to 30% too narrow, by our tests."], "caution": "Some of these results are doubtful; see the notes after them.", "values": {"net_doping_per_cm3": [1e+18, 1e+19, 1e+20, 1e+21], "seebeck_coefficient_microvolt_per_K": {"300 K": [589, 392, 208, 89], "600 K": [707, 509, 315, 142], "900 K": [735, 562, 365, 176]}, "seebeck_coefficient_with_scattering_by_density_of_states_microvolt_per_K": {"300 K": [514, 318, 132, 2], "600 K": [620, 422, 228, 66], "900 K": [568, 488, 293, 115]}, "seebeck_coefficient_by_axis_microvolt_per_K": {"best conducting": {"300 K": [586, 390, 205, 83], "600 K": [697, 499, 305, 130], "900 K": [730, 548, 350, 160]}, "second": {"300 K": [592, 396, 212, 95], "600 K": [718, 520, 326, 156], "900 K": [741, 582, 385, 200]}, "third": {"300 K": [596, 399, 215, 97], "600 K": [725, 527, 333, 157], "900 K": [743, 574, 377, 181]}}, "conductivity_over_relaxation_time_1e18_per_ohm_m_s": {"300 K": [0.014, 0.14, 1.3, 9.1], "600 K": [0.0095, 0.094, 0.91, 7.2], "900 K": [0.007, 0.069, 0.68, 5.8]}, "conductivity_over_relaxation_time_by_axis_1e18_per_ohm_m_s": {"best conducting": {"300 K": [0.026, 0.26, 2.4, 16], "600 K": [0.016, 0.16, 1.6, 12], "900 K": [0.011, 0.11, 1.1, 9.1]}, "second": {"300 K": [0.011, 0.11, 1.0, 7.3], "600 K": [0.0074, 0.074, 0.72, 6.0], "900 K": [0.006, 0.058, 0.57, 5.2]}, "third": {"300 K": [0.0064, 0.064, 0.6, 4.4], "600 K": [0.0046, 0.046, 0.45, 3.7], "900 K": [0.0037, 0.036, 0.36, 3.1]}}, "undoped_seebeck_coefficient_microvolt_per_K": {"900 K": -575}, "undoped_seebeck_coefficient_with_scattering_by_density_of_states_microvolt_per_K": {"900 K": -746}, "undoped_seebeck_coefficient_by_axis_microvolt_per_K": {"best conducting": {"900 K": -703}, "second": {"900 K": -508}, "third": {"900 K": -42}}, "undoped_conductivity_over_relaxation_time_1e18_per_ohm_m_s": {"900 K": 0.0022}, "undoped_conductivity_over_relaxation_time_by_axis_1e18_per_ohm_m_s": {"best conducting": {"900 K": 0.0043}, "second": {"900 K": 0.0014}, "third": {"900 K": 0.00085}}, "undoped_carriers_of_each_sign_per_cm3": {"900 K": 5.1e+16}, "fermi_level_below_the_valence_band_top_eV": {"300 K": [-0.11, -0.05, 0.02, 0.12], "600 K": [-0.3, -0.18, -0.06, 0.09], "900 K": [-0.51, -0.34, -0.16, 0.04]}, "conductivity_mass_in_electron_masses": {"300 K": [2.0, 2.0, 2.1, 3.1], "600 K": [3.0, 3.0, 3.1, 3.9], "900 K": [4.1, 4.1, 4.2, 4.9]}, "seebeck_mass_in_electron_masses": {"300 K": [2.1, 2.1, 2.2, 3.1], "600 K": [2.6, 2.6, 2.7, 2.8], "900 K": [2.6, 2.6, 2.6, 2.6]}, "highest_power_factor_over_relaxation_time_1e10_W_per_m_K2_s": {"300 K": 7.4, "600 K": 15, "900 K": 18}, "doping_at_that_power_factor_per_cm3": {"300 K": 7e+20, "600 K": 7e+20, "900 K": 9e+20}, "seebeck_coefficient_at_that_power_factor_microvolt_per_K": {"300 K": 104, "600 K": 168, "900 K": 185}, "gap_of_these_bands_eV": 1.35}, "structure": {"cell": {"a": 7.13, "b": 7.112, "c": 8.08, "alpha": 93.55, "beta": 115.83, "gamma": 109.27}, "sites": [["Cs", "2i", 0.231, 0.1892, 0.3693], ["Sn", "2i", 0.2236, 0.5143, 0.9271], ["Se", "2i", 0.1851, 0.6228, 0.6148], ["Se", "2i", 0.228, 0.6986, 0.2115], ["Se", "2i", 0.3358, 0.2091, 0.9476]], "relaxed_in": "r²SCAN+rVV10", "starting_structure": "a calculated one from the Materials Project"}, "ground_state": {"method": "r²SCAN+rVV10", "program": "dft", "energy_above_hull_meV_per_atom": 0, "magnetic_order": "none"}, "notes_on_the_results": {"notes": ["The undoped crystal's own electrons and holes change the coefficient by 10 μV/K or more up to 10¹⁸ per cm³ at 900 K, and the second set's often at heavier doping and lower temperature too. Those values hang on the gap, and on giving electrons and holes the same relaxation time. r²SCAN usually makes a gap too narrow. HSE06 gives these bands a gap of 1.89 eV.", "The bands have a gap of 1.35 eV, against a gap of 1.35 eV without spin–orbit coupling.", "Within 0.3 eV of their top, the valence bands have maxima at the zone-boundary point k = (0.5, −0.5, 0) (one valley) and at a point near k = (0.17, 0.33, −0.55) (2 valleys, 0.19 eV lower). Here k is in the reciprocal axes of the conventional cell. Valleys with a barrier of under 15 meV between them count as one.", "The undoped values hang on the gap, and the coefficient above all on the assumption that electrons and holes have the same relaxation time. At 900 K they hold only for a perfect crystal, since a real one's defects can outnumber so few carriers. At 300 and 600 K the gap is too wide for the sums to give them."]}, "run_times": {"this_property": ["r²SCAN single point, 2 runs (10 atoms): 12 s (36 k-points) and 38 s (144 k-points) on 4 vCPUs (Intel Xeon 6975P-C).", "r²SCAN single point with band energies, 3 runs (10 atoms, 36 k-points): from 12 s (bands at 15 k-points) to 54 s (bands at 146 k-points) on 4 vCPUs (Intel Xeon), summing to 1.9 min.", "r²SCAN+SOC single point with band energies, 4 runs (10 atoms, 36 k-points): from 62 s (bands at 97 k-points) to 1.7 min (bands at 151 k-points) on 16 vCPUs (Intel Xeon), summing to 5.1 min.", "BoltzTraP2, band interpolation and Boltzmann transport (10 atoms, 10 bands, 433 irreducible k-points): 6 s on 4 vCPUs (AMD EPYC).", "BoltzTraP2, band interpolation and search for valleys (10 atoms, 10 bands, 433 irreducible k-points): 4 s on 4 vCPUs (AMD EPYC).", "Together these used 92 vCPU-minutes."]}}